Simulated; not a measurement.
{"formula": "AgMnZrS4", "space_group": "Imma", "property": "band gap and magnetic moments under pressure", "method": {"name": "r²SCAN, from cells of slightly less and more volume with the shape and atoms relaxed, at 0 K", "program": "dft", "known_error": "In our tests of r²SCAN on nine mostly stiff crystals without moments, the gap's dE/d ln V was on average 1.0 eV from the measured one and its dE/dP 7 meV per GPa, though a soft crystal's error per GPa can be many times that, and those tests say nothing of a magnet's slopes."}, "notes": ["The remaining notes are on the crystal's structure and ground state.", "r²SCAN can choose the wrong magnetic order, or give one to a crystal that really has none."], "caution": "The crystal's structure or ground state is in some doubt; see the notes after the results.", "structure": {"cell": {"a": 7.194, "b": 7.398, "c": 11.075}, "sites": [["Ag", "4e", 0, 0.25, 0.6454], ["Mn", "4c", 0.25, 0.25, 0.25], ["Zr", "4a", 0, 0, 0], ["S", "8h", 0, 0.0352, 0.2368], ["S", "8i", 0.2416, 0.25, 0.0063]], "relaxed_in": "r²SCAN", "starting_structure": "a calculated one from the Alexandria database"}, "values": {"gap_slope_with_pressure_meV_per_GPa": -34.7, "gap_slope_with_log_volume_eV": 2.38, "least_direct_gap_slope_with_log_volume_eV": 1.93, "log_moment_slope_with_log_volume": 0.42, "hydrostatic_bulk_modulus_GPa": 68.6}, "ground_state": {"method": "r²SCAN", "program": "dft", "energy_above_hull_meV_per_atom": 18, "band_gap_eV": 0.13, "magnetic_order": "antiferromagnetic"}, "notes_on_the_results": {"notes": ["With 1% less and more volume (steps of 0.01 in ln V), and the shape and atoms relaxed, in the same magnetic order, the pressure changes by +0.70 and −0.67 GPa, which is a bulk modulus of 68.6 GPa. Each 1% of volume changes a by 0.33%, b by 0.20% and c by 0.47%.", "The r²SCAN gap changes by −24 meV when squeezed and by +23 meV when stretched, so dE/d ln V is 2.38 eV and dE/dP is −34.7 meV per GPa.", "The least direct gap changes by −19 meV when squeezed and by +19 meV when stretched, so its dE/d ln V is 1.93 eV and its dE/dP is −28.1 meV per GPa.", "The integral of the spin density's size, which is 0.63 μB per atom, changes by −0.42% when squeezed and by +0.42% when stretched, so d ln m/d ln V is 0.42.", "The remaining notes are on the crystal's structure and ground state.", "Calculated moments can open a gap as narrow as this crystal's in one that is really a metal, as r²SCAN's do in TaSe₂, though a real gap may also be wider."]}, "run_times": {"this_property": ["r²SCAN relaxation in a fixed cell, 6 runs (14 atoms, 128 k-points, spin-polarised): from 15 s (1 step) to 68 s (3 steps) on 16 vCPUs, summing to 3.5 min.", "r²SCAN single point with band energies, 3 runs (14 atoms, 128 k-points, bands at 115 k-points, spin-polarised): 26 to 28 s each on 16 vCPUs (AMD EPYC), summing to 82 s.", "Together these used 77 vCPU-minutes."]}}